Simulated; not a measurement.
{"formula": "Co2MnGa", "space_group": "P4/mmm", "property": "magnetocrystalline anisotropy and orbital moments", "method": {"name": "r²SCAN with spin–orbit coupling, in the projected form, by second variation, summed by tetrahedra", "program": "dft", "known_error": "On 20 ferromagnetic metals in our tests, given their measured structures and orders, it had the measured easy direction for 16 and the anisotropy constant within a factor of two for 10, but another order can reverse its sign. r²SCAN has no unique form for spins that can tilt. On 60 random magnets with small cells, in the DFT code but with smearing, older PAW data and coarser k-meshes, the spin–orbit part in its multicollinear form, which we trust less, differed from the projected form's by a median of 21%, and had the other sign for 6. In the projected form, second variation came within 10% of self-consistent runs for 56 of the 58 of those that had both."}, "notes": ["The anisotropy is for 0 K, and includes the dipolar energy. We haven't tested the orbital moments against measurements.", "The remaining notes are on the crystal's structure and ground state.", "The search of magnetic orders also led to another form, with space group P4/mmm and 12.21 Å³ per atom, which is 33 meV per atom lower.", "r²SCAN puts the magnetic metals Cr, Fe and Co too low in energy beside many of their compounds, so one that has been made can seem unstable, most of all where that element is among its competing phases.", "A non-collinear magnetic order, of which none was calculated, may be lower.", "r²SCAN can give a metal moments that are too large, or that the real one lacks, and can choose the wrong order."], "caution": "Some of these results are doubtful; see the notes after them.", "values": {"anisotropy_constant_MJ_per_m3": -0.076, "anisotropy_energy_meV_per_magnetic_atom": -0.0073, "easy_plane_at_right_angles_to": "c", "direction_is_clear_of_the_k_point_error": false, "spin_magnetisation_T": 1.12, "orbital_moments_μB": {"spins along c": {"Co": 0.015, "Mn": 0.019}, "spins along a": {"Co": 0.021, "Mn": 0.017}}}, "measured": ["Measured on Co2MnGa (L21 full Heusler (Cu2MnAl type), Fm-3m): saturation moment per atom 1.012 μB (magnetometry).", "Measured on Co2MnGa (L2_1 full Heusler, Fm-3m): saturation moment per atom 0.975 μB (single crystal, 50 K, vibrating sample magnetometry)."], "structure": {"cell": {"a": 3.989, "c": 2.892}, "sites": [["Co", "2e", 0, 0.5, 0.5], ["Mn", "1a", 0, 0, 0], ["Ga", "1c", 0.5, 0.5, 0]], "relaxed_in": "r²SCAN", "starting_structure": "a calculated one from the Open Quantum Materials Database"}, "ground_state": {"method": "r²SCAN", "program": "dft", "energy_above_hull_meV_per_atom": 45, "magnetic_order": "ferromagnetic"}, "notes_on_the_results": {"notes": ["Spin–orbit coupling is added to the collinear state by second variation. In r²SCAN the spin moments within atomic spheres are Co 0.84, Mn 3.07, Ga −0.08 μB. The magnetic atoms are taken to be those of Co and Mn.", "The spins come out lying in the plane at right angles to c. Along c they cost 0.0073 meV per magnetic atom more, so K = −0.076 MJ/m³, to within about 0.067 from the k-points and how they are summed. K is too near its error, so which direction is easier isn't settled.", "In meV per magnetic atom, the energy along a less that along c is made of −0.0091 from spin–orbit coupling in second variation with smearing, −0.0128 from removing the smearing and +0.0146 from the dipolar fields between the atoms (without a sample's shape). Half the change in each element's spin–orbit energy is Co −0.0581, Mn +0.0386, Ga +0.0110. That splits what two elements cause together equally between them, and would add up to the first part if second order were exact. The shares leave out what removing the smearing adds, so they are at best a rough guide to which element causes the anisotropy.", "Orbital moments are means over a site's atoms, projected on orthogonalised (Löwdin) atomic orbitals, in second variation, and positive where parallel to the atom's spin.", "The anisotropy field 2|K|/M would be 0.171 T, but no field, magnetic hardness or energy product is given as a value, since K's sign isn't settled.", "The elements' parts nearly cancel, so second variation may be far off a self-consistent result.", "The dipolar part is summed over the spin density of the run without spin–orbit coupling. It leaves out each atom's field on itself, taking an atom to be all the points that lie nearest to it. With touching spheres as the atoms, it would be +0.0138 meV per magnetic atom, in place of +0.0146.", "In its projected form, r²SCAN sees the spin density only along the direction that is being tested, so a tilt of the spins away from that direction has no exchange field.", "The finest k-mesh has 27,648 points. The directions' energies are summed on it by tetrahedra, which have no smearing but converge more slowly with the k-mesh. The density, the spin and orbital moments and the elements' shares have a Gaussian smearing of 0.1 eV. The PAW data and the cutoff, of 561 eV, are the defaults of the DFT code.", "The remaining notes are on the crystal's structure and ground state.", "Another structure of this formula, one from the Materials Project in space group Fm-3m, lies 44 meV per atom below the crystal."]}, "run_times": {"this_property": ["r²SCAN single point (4 atoms, 1,024 k-points, spin-polarised): 24 s on 4 vCPUs (Intel Xeon).", "NumPy and SciPy, dipolar sum over the spin density: 2 s on 4 vCPUs (Intel Xeon).", "r²SCAN single point with force-theorem magnetic anisotropy, continued from the converged state, 2 runs (4 atoms, 1,024 k-points, spin-polarised): 2.7 min (8,192-point k-mesh for the non-self-consistent bands) and 6.2 min (27,648-point k-mesh for the non-self-consistent bands) on 4 vCPUs (Intel Xeon).", "Together these used 37 vCPU-minutes."]}}